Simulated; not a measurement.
{"title": "SF₄ breaking its S–F bond, on a free monolayer of MoS₂, with one top S in 16 missing", "sort": "an etchant's dissociation", "process": "chemical etching, by neutral molecules or atoms in a vacuum, with no ions, light or solvent", "equation": "the surface + SF₄(g) → F (on 3 Mo) + SF₃ (near the surface, with no covalent bond to it)", "notation": "A star marks an atom that is bound to the rest of the solid, a dot a dangling bond, and (g) one molecule or atom in the gas.", "surface": "a free monolayer of MoS₂, with one top S in 16 missing.", "molecules": ["SF₄, sulfur tetrafluoride"], "series": [{"series": "A molecule breaks one of its bonds on a bare surface (the surface: a free monolayer of MoS₂, with one top S in 16 missing)", "what_changes": "the etchant", "here": "SF₄"}, {"series": "A molecule breaks one of its bonds on a bare surface (the etchant: SF₄)", "what_changes": "the surface and its site", "here": "a free monolayer of MoS₂, with one top S in 16 missing"}], "method": {"slab": "The sheet has the bulk crystal's lattice, and one atom is held so that it can't drift. For this record DFT relaxed all but the 1 held atoms of the slab's 47 (Mo₁₆S₃₁), in a periodic cell of 12.69 by 12.69 Å at 120° (1.40 nm²) that is 20 Å high. The cell's sides and the held atoms' places were set beforehand, with our DFT code, another plane-wave PAW code.", "dft": "Plane-wave PAW DFT in VASP 6.6.1, with a cutoff of 500 eV, a 2×2 mesh of k-points shifted from Γ by 0.5 and 0.5 of a step, Gaussian smearing of 0.01 eV and a dipole correction. Each gas is one molecule in a box, at the same cutoff. The PAW datasets are VASP's F_GW_new, Mo_sv_GW and S_h, whose projectors are applied in real space on slabs. Structures were converged on r²SCAN+rVV10's own forces, to 0.03 eV/Å unless a doubt says otherwise, by our optimiser, in which a learned potential only chooses the next point. Each energy is then a single point from a fresh start, with its total moment held at a whole number. Where a closed shell on a slab had orbitals that polarise easily, or a narrow gap, a start with opposed moments was tried too, and a triplet if that won, if the gap was narrow or, in r²SCAN+rVV10, if one atom had filled and empty levels close together. A molecule with a small gap was tried at other total moments. Other methods began from r²SCAN+rVV10's moments, and on a slab kept an open shell's total. The lowest state is given, and that search can miss a lower one. The values in HSE06-D3(BJ), rev-vdW-DF2 and RPBE are such single points on r²SCAN+rVV10's structures, and not those methods' own minima or saddles. RPBE has no dispersion term, so can put a state that dispersion binds, as it does a large adsorbed molecule, far too high. Short launches in RPBE start each run, seed its spins, and print the charges of r²SCAN+rVV10's orbitals, which they then hold still. Their energies and forces, of which VASP can warn, aren't used. HSE06's exact exchange is on VASP's coarser grid (PRECFOCK = Fast), which by an estimate puts about 1% of such cases off by 0.02 to 0.05 eV, or over 10% of a small value.", "search": "Paths were searched with the potential PET-MAD (PET-MAD-S 1.6, learned from r²SCAN without spin), with D3(BJ) added. From 16 choices of reacting atoms it relaxed 103 poses with the bonds half made, tried to climb from 16 of them to saddles, and drove the bonds from 10 other starts, and found 10 paths, repeats included. The choices were of these sorts: with only F drawn to Mo; with F drawn to Mo and S to S; with F drawn to Mo and S to Mo. 3 of the lowest paths were then tried in DFT. The record gives one that runs downhill from the gas if there is one, and otherwise the lowest, preferring those without side reactions. Each saddle has a negative curvature in DFT, and was followed down on both sides. A lower path, or another reaction altogether, may exist. Any barrier between the gas and the path's start wasn't searched for in DFT. Beside those counts, a second search from 40 new starts, with another learned potential, offered DFT two further paths. The path that is given came from it. The lowest product was sought from poses of the whole gas, and then by 212 relaxations in another learned potential, with the fragments set down at random sites or as in like cases' products. DFT relaxed 4 of the forms that those searches gave. The times that are listed leave out those searches' runs on the potentials.", "zero_point_terms": "They are harmonic, from the vibrations of 15 atoms at and around the reacting bonds, with all the others held. DFT's are from central differences of 0.03 Å, which soften the turning of an X–H, so that a free H₂'s or HF's reads up to about 200i cm⁻¹. "}, "known_errors": ["This sort of step hasn't been checked against measurements. Where 17 saddles from the same search were set against experiments, mostly for small molecules on silicon and metals, r²SCAN+rVV10's energy from the gas was off by 0.38 eV on average (70% of their mean size), and too low in 16. These checks, and any counts of repeated searches, are from calculations in our DFT code, another code. The quickest 26 of 28 steps that were searched afresh in both codes had the same sort of outcome, though in one a search found only a part of the path. Their r²SCAN+rVV10 barriers and other energies differed by a mean 0.018 eV (under 2%), and by at most 0.05 eV but for two reaction energies (0.13 and 0.28 eV), whose searches probably found different products. The other 2 weren't compared.", "In a random 44 steps with a whole barrier, a harder search from another seed moved that by a mean 0.04 eV (3%), and lowered no highest saddle by over 0.05 eV, but in two it found only a barrier 0.3 or 0.5 eV (5 or 48%) higher. Of eight with a partial or stray path, it lowered one by 1.05 eV (75% of those barriers' mean). Of 11 with no barrier, it gave a saddle in one. ", "Energies are electronic ones, extrapolated to no smearing, with no zero-point, thermal or entropy terms and no spin–orbit coupling. They hold for this slab and coverage, and the slab's size wasn't varied for this case.", "The usual search tries only some starts, at nearby pairs of sites, so for a dissociation it can miss a much easier route, such as an attack from another side or by a farther atom."], "doubts": ["Some of these results are doubtful; see the notes after them."], "reacting_bonds": {"mechanism_searched": "One S–F bond parts. The halves were drawn towards open atoms of the surface, but are free to end anywhere, or to part further.", "site_and_mechanism": "with F drawn to Mo and S to Mo", "bonds_to_break": ["F51–S48"], "pairs_that_the_search_drew_together": ["Mo20–F51", "Mo31–S48"]}, "outcome": "One saddle was found on the path.", "values": [{"quantity": "barrier", "definition": "The energy of the saddle less that of the path's start.", "eV": {"r²SCAN+rVV10": 0.62, "HSE06-D3(BJ)": 0.8, "rev-vdW-DF2": 0.61, "RPBE": 1.22}, "agreement": "The slab's 3 methods with dispersion span 0.19 eV, or 31% of r²SCAN+rVV10's value.", "zero_point_term_to_add_eV": {"r²SCAN+rVV10": -0.03}}, {"quantity": "saddle's energy from the gas", "definition": "The energy of the saddle less that of the reactants apart. It's negative where the saddle lies below the gas's level.", "eV": {"r²SCAN+rVV10": 0.29, "HSE06-D3(BJ)": 0.42, "rev-vdW-DF2": 0.31, "RPBE": 1.4}, "agreement": "The slab's 3 methods with dispersion agree on the sign, and span 0.13 eV, or 45% of r²SCAN+rVV10's value. RPBE, without dispersion, has the same sign as r²SCAN+rVV10.", "zero_point_term_to_add_eV": {"r²SCAN+rVV10": -0.02}}, {"quantity": "reverse barrier", "definition": "The energy of the saddle less that of the path's end.", "eV": {"r²SCAN+rVV10": 1.06, "HSE06-D3(BJ)": 0.93, "rev-vdW-DF2": 1.04, "RPBE": 1.28}, "agreement": "The slab's 3 methods with dispersion span 0.13 eV, or 12% of r²SCAN+rVV10's value.", "zero_point_term_to_add_eV": {"r²SCAN+rVV10": 0.04}}, {"quantity": "largest rise", "definition": "Each method's own largest rise from one state to a later one, between the reactants and the products, among the states that it calculated. In r²SCAN+rVV10 it's from the path's start to the saddle.", "eV": {"r²SCAN+rVV10": 0.62, "HSE06-D3(BJ)": 0.8, "rev-vdW-DF2": 0.61, "RPBE": 1.4}, "agreement": "The slab's 3 methods with dispersion span 0.19 eV, or 31% of r²SCAN+rVV10's value.", "zero_point_term_to_add_eV": {"r²SCAN+rVV10": -0.03}}, {"quantity": "adsorption energy", "definition": "The energy of the path's start less that of the reactants apart. It's negative where the gas binds, before it reacts. Only places near the reacting sites were searched.", "eV": {"r²SCAN+rVV10": -0.32, "HSE06-D3(BJ)": -0.38, "rev-vdW-DF2": -0.3, "RPBE": 0.18}, "agreement": "The slab's 3 methods with dispersion agree on the sign, and span 0.08 eV, or 25% of r²SCAN+rVV10's value. RPBE, without dispersion, has the opposite sign to r²SCAN+rVV10.", "zero_point_term_to_add_eV": {"r²SCAN+rVV10": 0.01}}, {"quantity": "reaction energy", "definition": "The energy of the path's end less that of the reactants apart. It's negative where the step releases energy. The product is the minimum in which this path ends, and may not be the lowest.", "eV": {"r²SCAN+rVV10": -0.77, "HSE06-D3(BJ)": -0.51, "rev-vdW-DF2": -0.73, "RPBE": 0.12}, "agreement": "The slab's 3 methods with dispersion agree on the sign, and span 0.26 eV, or 34% of r²SCAN+rVV10's value. RPBE, without dispersion, has the opposite sign to r²SCAN+rVV10.", "zero_point_term_to_add_eV": {"r²SCAN+rVV10": -0.06}}], "rate_constants": {"about": "log₁₀ of rates in s⁻¹ over one saddle at one site, by harmonic transition-state theory. Each takes its method's energies, and r²SCAN+rVV10's quantum vibrations of the atoms that the zero-point terms cover, with those under 50 cm⁻¹ raised to that. The spread is that of the methods with dispersion. It isn't the whole error, since tunnelling, other paths, anharmonic motion and the other atoms' entropy are left out. None is given where a barrier is too low for the theory, or from a molecule that the method binds by under 3kT. They haven't been checked against measurements, and aren't rates of growth or etching.", "tables": [{"of": "From the gas over the saddle. It's for a free site and an ideal gas at 1 Torr, and holds while adsorbed molecules mostly desorb again. None is given where they would mostly fill the site.", "rates": [{"celsius": 25, "log10_per_second": {"r²SCAN+rVV10": -3.8, "HSE06-D3(BJ)": -5.9, "rev-vdW-DF2": -4.2, "RPBE": -22.5}, "spread_in_decades": 2.1}, {"celsius": 250, "log10_per_second": {"r²SCAN+rVV10": -1.3, "HSE06-D3(BJ)": -2.5, "rev-vdW-DF2": -1.5, "RPBE": -12.0}, "spread_in_decades": 1.2}, {"celsius": 600, "log10_per_second": {"r²SCAN+rVV10": 0.2, "HSE06-D3(BJ)": -0.5, "rev-vdW-DF2": 0.1, "RPBE": -6.2}, "spread_in_decades": 0.7}]}, {"of": "From the path's start over the saddle. The molecule can desorb instead, so this doesn't rank gases by how readily they react.", "rates": [{"celsius": 25, "log10_per_second": {"r²SCAN+rVV10": 2.3, "HSE06-D3(BJ)": -0.8, "rev-vdW-DF2": 2.4, "RPBE": null}, "spread_in_decades": 3.2}, {"celsius": 250, "log10_per_second": {"r²SCAN+rVV10": 6.7, "HSE06-D3(BJ)": 4.9, "rev-vdW-DF2": 6.7, "RPBE": null}, "spread_in_decades": 1.8}, {"celsius": 600, "log10_per_second": {"r²SCAN+rVV10": 9.0, "HSE06-D3(BJ)": 7.9, "rev-vdW-DF2": 9.0, "RPBE": null}, "spread_in_decades": 1.1}]}, {"of": "Backwards from the path's end over the saddle.", "rates": [{"celsius": 25, "log10_per_second": {"r²SCAN+rVV10": -6.6, "HSE06-D3(BJ)": -4.4, "rev-vdW-DF2": -6.2, "RPBE": -10.4}, "spread_in_decades": 2.2}, {"celsius": 250, "log10_per_second": {"r²SCAN+rVV10": 1.3, "HSE06-D3(BJ)": 2.5, "rev-vdW-DF2": 1.5, "RPBE": -0.9}, "spread_in_decades": 1.2}, {"celsius": 600, "log10_per_second": {"r²SCAN+rVV10": 5.4, "HSE06-D3(BJ)": 6.2, "rev-vdW-DF2": 5.5, "RPBE": 4.1}, "spread_in_decades": 0.8}]}]}, "notes": ["A separate search over sites and conformers found no product of this equation alone that lies more than 0.05 eV below this path's.", "HSE06-D3(BJ)'s values, and any that build on them, are less sure for the path's end, where r²SCAN+rVV10's gap is under 0.3 eV, since exact exchange on so few k-points can open a false gap."], "states": {"about": "All of these are r²SCAN+rVV10's, unless a key names another method. An atom's number is its place in the cell, and a bonded neighbour is any atom within about 1.3 times the sum of the covalent radii, which at a saddle can be a mere contact. Energies count from the surface before the step, with any arriving gas far away. An imaginary wavenumber is from DFT's curvature along a direction that the optimiser's model gave, so its size is roughly a lower limit. An atom's moment is that within its Voronoi cell. A slab's gap and edges are those of the whole thin slab at its k-points, surface states and underside included, so they aren't the material's own. Those points omit Γ, so they can overstate even the slab's gap, and serve only to compare states. Where a molecule has no bound empty level, its LUMO is a state of its box. The dipole is the whole cell's, and is positive where its positive end is on top. Bader's charges are from VASP's smooth valence density, in basins that critic2 found, and in tests lay up to 0.23 e from those of our DFT code (about 6% of Si's, and 10% of H's). ", "in_order": [{"state": "the surface before the step", "is": "a minimum", "bonded_neighbours_Å": {"Mo20": "S16 2.37, S4 2.39, S1 2.39, S33 2.39, S36 2.39", "Mo31": "S16 2.37, S15 2.39, S11 2.39, S47 2.39, S43 2.39"}, "bader_charges_e": {"Mo20": 1.14, "Mo31": 1.14}, "gap_eV": {"r²SCAN+rVV10": 1.22, "HSE06-D3(BJ)": 1.68}, "band_edges_from_the_vacuum_eV": {"r²SCAN+rVV10": {"highest_filled": -6.07, "lowest_empty": -4.85}, "HSE06-D3(BJ)": {"highest_filled": -6.28, "lowest_empty": -4.6}}, "dipole_e_Å": 0.0}, {"state": "the arriving gas", "is": "a molecule of SF₄", "lengths_Å": {"F51–S48": 1.67}, "bonded_neighbours_Å": {"S48": "F49 1.56, F50 1.56, F51 1.67, F52 1.67", "F51": "S48 1.67"}, "bader_charges_e": {"S48": 2.6, "F51": -0.65}, "homo_lumo_gap_eV": {"r²SCAN+rVV10": 5.7, "HSE06-D3(BJ)": 7.05}}, {"state": "the path's start", "is": "a minimum", "energy_eV": -0.32, "lengths_Å": {"F51–S48": 1.68, "Mo20–F51": 4.07, "Mo31–S48": 4.25}, "bonded_neighbours_Å": {"Mo20": "S16 2.37, S4 2.39, S1 2.39, S33 2.39, S36 2.39", "Mo31": "S16 2.37, S15 2.39, S11 2.39, S47 2.40, S43 2.40", "S48": "F49 1.56, F50 1.56, F52 1.67, F51 1.68", "F51": "S48 1.68"}, "bader_charges_e": {"Mo20": 1.14, "Mo31": 1.13, "S48": 2.57, "F51": -0.66, "sum over the atoms from the gas": -0.04}, "gap_eV": {"r²SCAN+rVV10": 1.22, "HSE06-D3(BJ)": 1.68}, "dipole_e_Å": -0.12}, {"state": "the saddle", "is": "a saddle", "energy_eV": 0.29, "lengths_Å": {"F51–S48": 2.13, "Mo20–F51": 2.39, "Mo31–S48": 3.71}, "bonded_neighbours_Å": {"Mo20": "F51 2.39, S16 2.39, S36 2.40, S4 2.40, S1 2.41, S33 2.41", "Mo31": "S16 2.34, S11 2.37, S15 2.37, S43 2.40, S47 2.41", "S48": "F50 1.55, F49 1.55, F52 1.59, F51 2.13", "F51": "S48 2.13, Mo20 2.39, Mo32 2.44"}, "bader_charges_e": {"Mo20": 1.28, "Mo31": 1.17, "S48": 2.5, "F51": -0.72, "sum over the atoms from the gas": -0.14}, "gap_eV": {"r²SCAN+rVV10": 0.78, "HSE06-D3(BJ)": 1.12}, "dipole_e_Å": 0.39, "other_bonds_since_the_reactants": "Mo32–F51 formed"}, {"state": "the path's end", "is": "a minimum", "energy_eV": -0.77, "lengths_Å": {"F51–S48": 3.01, "Mo20–F51": 2.15, "Mo31–S48": 4.46}, "bonded_neighbours_Å": {"Mo20": "F51 2.15, S1 2.38, S4 2.39, S33 2.39, S36 2.40, S16 2.40", "Mo31": "S11 2.37, S15 2.37, S16 2.38, S47 2.40, S43 2.40, F51 2.48", "S48": "F52 1.59, F50 1.71, F49 1.71", "F51": "Mo20 2.15, Mo32 2.15, Mo31 2.48"}, "bader_charges_e": {"Mo20": 1.37, "Mo31": 1.29, "S48": 1.68, "F51": -0.72, "sum over the atoms from the gas": -0.97}, "moments_muB": {"cell": 0.0, "Mo31": -0.53, "S48": 0.51}, "gap_eV": {"r²SCAN+rVV10": 0.18, "HSE06-D3(BJ)": 0.42}, "dipole_e_Å": -0.39, "other_bonds_since_the_reactants": "Mo31–F51 and Mo32–F51 formed"}]}, "structures": {"about": "Positions in Å of the reacting groups and the atoms that hold them, with the vacuum along +z. The minima and saddles are r²SCAN+rVV10's. The slab is periodic in its plane, so two bonded atoms may be printed a cell apart.", "the path's start": "S1 -4.76 11.91 6.05; S4 -3.20 9.20 6.06; S11 -7.93 6.42 6.05; S15 -4.80 6.43 6.05; S16 -6.36 9.18 6.00; Mo20 -4.83 10.07 7.57; Mo31 -6.36 7.40 7.56; Mo32 -7.90 10.07 7.57; S33 -4.82 11.86 9.16; S36 -3.28 9.17 9.17; S43 -7.91 6.50 9.16; S47 -4.81 6.51 9.16; S48 -6.32 8.24 11.73; F49 -7.42 8.59 12.78; F50 -5.03 8.43 12.59; F51 -6.24 9.88 11.38; F52 -6.38 6.67 12.28", "the saddle": "S1 -4.76 11.91 6.05; S4 -3.21 9.26 6.04; S11 -7.97 6.43 5.93; S15 -4.73 6.44 5.93; S16 -6.35 9.23 5.97; Mo20 -4.83 10.08 7.61; Mo31 -6.36 7.37 7.38; Mo32 -7.87 10.07 7.59; S33 -4.77 11.95 9.13; S36 -3.20 9.19 9.13; S43 -7.88 6.55 9.05; S47 -4.83 6.55 9.05; S48 -6.34 8.20 11.00; F49 -7.49 9.07 11.58; F50 -5.18 9.03 11.59; F51 -6.32 9.63 9.42; F52 -6.37 7.19 12.23", "the path's end": "S1 -4.76 11.91 6.05; S4 -3.20 9.20 6.06; S11 -7.96 6.40 6.02; S15 -4.77 6.39 6.01; S16 -6.36 9.16 6.04; Mo20 -4.79 10.09 7.60; Mo31 -6.36 7.30 7.52; Mo32 -7.94 10.09 7.60; S33 -4.79 11.90 9.16; S36 -3.24 9.17 9.17; S43 -7.92 6.46 9.14; S47 -4.81 6.45 9.14; S48 -6.06 8.60 11.77; F49 -7.56 9.40 11.60; F50 -4.49 7.95 11.97; F51 -6.36 9.37 8.88; F52 -5.39 10.04 11.89"}, "notes_on_the_results": {"doubts": ["A lower electronic state turned up at the path's end, and was relaxed there. The path itself was followed in a higher one."]}, "run_times": ["search for the step's paths with the learned potential PET-MAD and D3(BJ) (52 atoms): 883 s on 16 vCPUs (AMD EPYC).", "starts for a second search with the learned potential PET-MAD and D3(BJ) (52 atoms): 105 s on 8 vCPUs (AMD EPYC).", "searches for saddles and their ends with a learned potential, and not DFT (52 atoms): 36 s on one shared H100.", "single points on a second search's paths with the learned potential PET-MAD and D3(BJ) (52 atoms): 34 s on 4 vCPUs (AMD EPYC).", "r²SCAN+rVV10 relaxation in VASP, with the learned potential PET-MAD choosing the steps, 13 runs (47 to 52 atoms): 554 to 21,391 s each on 32 vCPUs (AMD EPYC, Intel Xeon).", "r²SCAN+rVV10 single point in VASP, after a rough start in RPBE, 16 runs (47 to 52 atoms): 1,432 to 6,534 s each on 32 vCPUs (AMD EPYC, Intel Xeon).", "r²SCAN+rVV10 relaxation of a molecule in VASP, with the learned potential PET-MAD choosing the steps (5 atoms): 310 s on 8 vCPUs (AMD EPYC).", "r²SCAN+rVV10 single point of a molecule in VASP, after a rough start in RPBE (5 atoms): 101 s on 8 vCPUs (AMD EPYC).", "r²SCAN+rVV10 search for saddles and their ends in VASP, with the learned potential PET-MAD choosing the steps (52 atoms): 13,999 s on 32 vCPUs (AMD EPYC).", "rev-vdW-DF2 single point of a molecule in VASP, after a rough start in RPBE (5 atoms): 42 s on 8 vCPUs (AMD EPYC).", "RPBE single point of a molecule in VASP, after a rough start in RPBE (5 atoms): 24 s on 8 vCPUs (AMD EPYC).", "HSE06-D3(BJ) single point of a molecule in VASP, after a rough start in RPBE (5 atoms): 31 s on 8 vCPUs (AMD EPYC).", "rev-vdW-DF2 single point in VASP, after a rough start in RPBE, 3 runs (47 to 52 atoms): 813 to 1,470 s each on 16 vCPUs (AMD EPYC).", "RPBE single point in VASP, after a rough start in RPBE, 3 runs (47 to 52 atoms): 551 to 993 s each on 16 vCPUs (AMD EPYC).", "HSE06-D3(BJ) single point in VASP, after a rough start in RPBE, 4 runs (47 to 52 atoms): 4,076 to 31,985 s each on 32 vCPUs (AMD EPYC, Intel Xeon).", "rev-vdW-DF2 single point in VASP, after a rough start in RPBE (52 atoms): 503 s on 32 vCPUs (AMD EPYC).", "RPBE single point in VASP, after a rough start in RPBE (52 atoms): 575 s on 32 vCPUs (Intel Xeon).", "r²SCAN+rVV10 force constants by finite differences in VASP, 4 runs (47 to 52 atoms): 4,785 to 39,069 s each on 32 vCPUs (AMD EPYC, Intel Xeon).", "r²SCAN+rVV10 force constants by finite differences in VASP (5 atoms): 965 s on 8 vCPUs (Intel Xeon)."]}